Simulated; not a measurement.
{"step": "IrF6* + B* → IrF5* + BF*", "face": "Ir(111)", "about": "Part of a network of reactions for the thermal atomic layer deposition of Ir on itself. The slab was cut from the crystal at rev-vdW-DF2's lattice (a = 3.859 Å), and is 11.1 Å thick, with its lowest 67% of atoms held. In rev-vdW-DF2's tests of this slab with Cl, CO and an adatom, a finer k-mesh than the energies' moved an energy of adsorption by up to 0.02 eV (1.0%), a wider cell (where the site was the same) by 0.05 eV (2.3%), and more held layers by 0.06 eV (2.9%), where the percentages are of those energies' mean size.", "method": "Plane-wave PAW DFT in our DFT code. rev-vdW-DF2 made the structures and vibrations, from starts that learned potentials proposed, and r²SCAN+rVV10, optB88-vdW and RPBE are single points on those structures. optB88-vdW is close kin to rev-vdW-DF2, so their agreement shows little, and RPBE has no dispersion, so it binds large fragments too weakly. A star marks what is adsorbed. Each fragment is alone in its cell on a clean face, where a film that grows is crowded and rough. Energies are electronic, with no zero-point energy unless they say so. The slab is Ir96, with its lowest 64 atoms held, in a cell of 1.03 nm² by 27.5 Å, with a dipole correction. Its k-mesh is 2×2 shifted for structures and 3×3 shifted for energies, which are extrapolated from a Gaussian smearing of 0.2 eV. Each energy had a search for lower electronic states. rev-vdW-DF2's also tested for a magnet, and the other methods have spin only where it found one. Wavenumbers are with the slab held still, so by the reduced mass the stretch of a bond to one of its atoms is too low, by up to about half where that atom is much the lighter. Reactants and products are each at their lowest found, and apart, from runs that aren't among those timed here. For a metal complex that any cycle doses, a whole silane, H2, O2, O3 and N2O, that is only among the forms in which it lands from the gas. Atoms count as bonded within 1.22 times the sum of their covalent radii plus 0.1 Å, and hollows of different stacking aren't told apart.", "search": "The learned potential PET-MAD began 18 scans and 40 guesses with the bonds half made, and refined the lowest, which it also tried at 24 other places. Another learned potential climbed from 32 copies of the lowest tops. DFT tried 2 of the lowest paths, and a lower one may exist. Moves between sites and conformers are taken to be faster than the step. One calculator jumped between all these structures, which is the likely cause of any warning on its trajectory's energy.", "known_errors": ["Against 15 barriers of small molecules on Ru, Rh, Ir and NiAl, derived from measurements (three are those of functionals that match molecular beams, one of them RPBE), the mean absolute error was 0.41 eV (46% of the mean size) in rev-vdW-DF2, 0.50 (55%) in r²SCAN+rVV10, 0.35 (39%) in optB88-vdW and 0.16 (18%) in RPBE. On average rev-vdW-DF2 put the 7 from the gas 0.56 eV (77%) too low, the 5 splittings on the surface 0.29 eV (31%) too low and the 3 recombinations 0.28 eV (22%) too high. In rev-vdW-DF2, 29 differences between them of over 0.2 eV (0.87 on average) were 58% off, and 86% had the right sign. So rev-vdW-DF2 missed our pass mark (0.2 eV and 25%, with differences under 50% off and 85% right in sign). RPBE met it. Trends between faces are barely tested. No measured case had a halogen, a precursor or a large ligand, or was on Mo or a silicide.", "In all 26 whole reactions that were checked against tabulated enthalpies (of metal halides, carbonyls and RuO₄), all four methods put the way from the gaseous precursor to the film too far uphill, by a mean 1.6 to 1.9 eV a molecule (47% to 57% of the mean size). Their spread doesn't show this error, and how it's shared among the steps is unknown.", "A random 162 steps were searched again on PET-MAD alone, about three times as hard and from another seed. In rev-vdW-DF2 its top was over 0.1 eV lower (about 14% of a typical barrier) in 24, and that much higher in 11. Only 10 of the lower ones were converged saddles that lead to the products, and those were at most 0.5 eV lower.", "As a test of the program alone, VASP made r²SCAN+rVV10 single points on the same structures for 1099 steps of smaller fragments without spin. Its barriers differed from our DFT code's by a mean 0.004 eV (0.6% of their mean size), and by at most 0.03."], "outcome": "The top is a saddle that was converged on DFT's forces, with a negative curvature along its mode. DFT relaxations from its two sides gave the structures before and after it. Those could stop at 0.05 eV/Å, so either may be a shelf and no true minimum. It's the highest point of a path of several stages, not all of which DFT followed.", "top_above_the_reactants_eV": {"rev-vdW-DF2": 0.41, "r²SCAN+rVV10": 0.55, "optB88-vdW": 0.4, "RPBE": 0.29, "range": "0.26 eV, 63% of their mean size (0.15 eV without RPBE)"}, "reaction_energy_eV": {"rev-vdW-DF2": -2.87, "r²SCAN+rVV10": -2.9, "optB88-vdW": -2.81, "RPBE": -2.54, "range": "0.36 eV, 13% of their mean size (0.09 eV without RPBE)", "signs": "agree"}, "rates": {"about": "By transition-state theory, at kT/h over the highest in free energy of the top and the two sides, with no tunnelling, diffusion or count of equivalent paths. Where two fragments meet, a constant is per site, and is to be multiplied by both coverages. The adsorbate's atoms vibrate harmonically on a rigid slab, with imaginary modes and those under 50 cm⁻¹ raised to that, which understates the entropy of what is loosely bound.", "°C": [200, 300, 400], "forward": {"rev-vdW-DF2_zero_point_change_to_the_top_eV": 0.0, "rev-vdW-DF2_prefactor_over_the_top_at_300_°C_per_s": "2.6e+12", "log10_rate_constant_per_s": {"rev-vdW-DF2": [8.1, 8.8, 9.4], "r²SCAN+rVV10": [6.6, 7.6, 8.3], "optB88-vdW": [8.2, 8.9, 9.4], "RPBE": [9.4, 9.9, 10.3], "range": [2.8, 2.3, 2.0], "range_without_RPBE": [1.6, 1.3, 1.1]}}, "backward": {"rev-vdW-DF2_zero_point_change_to_the_top_eV": 0.0, "rev-vdW-DF2_prefactor_over_the_top_at_300_°C_per_s": "1.6e+12", "log10_rate_constant_per_s": {"rev-vdW-DF2": [-22.7, -16.7, -12.4], "r²SCAN+rVV10": [-24.6, -18.2, -13.7], "optB88-vdW": [-22.0, -16.1, -11.9], "RPBE": [-17.8, -12.6, -9.0], "range": [6.8, 5.6, 4.7], "range_without_RPBE": [2.6, 2.1, 1.8]}}}, "in_rev-vdW-DF2": {"apart": {"IrF6*": "F to 1 Ir (×3)", "B*": "B to 3 Ir", "IrF5*": "Ir to 2 Ir; F to 1 Ir (×4)", "BF*": "B to 3 Ir"}, "along_the_path": {"before": {"eV_against_the_top_on_the_structures_mesh": -0.42, "parting_Ir1–F7_Å": 1.88, "forming_F7–B8_Å": 4.21, "bonded": "F to 1 Ir (×3); B to 3 Ir"}, "top": {"eV_against_the_top_on_the_structures_mesh": 0.0, "parting_Ir1–F7_Å": 1.92, "forming_F7–B8_Å": 2.47, "bonded": "F to 1 Ir (×2); B to 3 Ir"}, "after": {"eV_against_the_top_on_the_structures_mesh": -1.4, "parting_Ir1–F7_Å": 2.44, "forming_F7–B8_Å": 1.35, "bonded": "F to 1 Ir (×2); B to 3 Ir"}}, "at_the_top": {"bonds_to_the_slab_Å": {"F5–Ir(s)": [2.14], "F6–Ir(s)": [2.15], "B8–Ir(s)": [2.02, 2.02, 2.03]}, "own_bonds_Å": {"Ir1–F2": 1.88, "Ir1–F3": 1.88, "Ir1–F4": 1.88, "Ir1–F5": 2.0, "Ir1–F6": 2.01, "Ir1–F7": 1.92}, "bader_charge_e": -0.48, "bader_charges_e": {"Ir1": 2.23, "F2": -0.48, "F3": -0.48, "F4": -0.51, "F5": -0.59, "F6": -0.59, "F7": -0.56, "B8": 0.48}, "work_function_eV": {"clean": 5.75, "with_it": 7.36}, "d_band_centre_of_the_bonded_atoms_when_clean_eV": -2.13, "moment_of_the_cell_μB": 1.6, "largest_move_of_a_slab_atom_Å": 0.12, "wavenumbers_cm-1": "24i 33 48 64 71 123 182 189 194 209 218 226 247 297 326 439 447 455 484 508 596 614 619 648", "structure_Å": "Ir1 0.00 0.00 3.51; F2 -0.57 -1.25 4.80; F3 0.93 0.97 4.83; F4 -1.55 1.05 3.70; F5 -1.00 -1.08 2.15; F6 0.63 1.36 2.18; F7 1.55 -1.07 3.12; B8 1.88 -2.58 1.20; Ir(s) -0.91 -0.99 0.02; Ir(s) 0.52 1.38 0.04; Ir(s) 0.44 -3.41 0.06; Ir(s) 1.89 -0.92 0.03; Ir(s) 3.32 -3.41 0.07"}}, "notes": ["IrF6* is taken as it lands from the gas, with no full bond from its Ir to the slab. A form with one may be much lower, and may be the one in which it lands on another face."], "run_times": ["a search for a fragment's poses with the learned potential PET-MAD (103 atoms): 430 s on 16 vCPUs (AMD EPYC).", "a search for a step's saddles with the learned potential PET-MAD (104 atoms): 2,297 s on 16 vCPUs (AMD EPYC).", "rev-vdW-DF2 search for a saddle and its ends in our DFT code, with the learned potential PET-MAD choosing the steps, 3 runs (104 atoms): 3,224 to 28,370 s each on 16 vCPUs (AMD EPYC, Intel Xeon).", "rev-vdW-DF2 relaxation of a slab in our DFT code (96 atoms): 58 s on 16 vCPUs (AMD EPYC).", "rev-vdW-DF2 single point on a slab in our DFT code, with a search for lower electronic states, 3 runs (96 to 104 atoms): 30 to 1,735 s each on 16 vCPUs (AMD EPYC).", "r²SCAN+rVV10 single point on a slab in our DFT code, with a search for lower electronic states (96 atoms): 206 s on 16 vCPUs (AMD EPYC).", "optB88-vdW single point on a slab in our DFT code, with a search for lower electronic states (96 atoms): 52 s on 16 vCPUs (AMD EPYC).", "RPBE single point on a slab in our DFT code, with a search for lower electronic states (96 atoms): 39 s on 16 vCPUs (AMD EPYC).", "searches for saddles and their ends with a learned potential, and not DFT (104 atoms): 23 s on one shared H100.", "r²SCAN+rVV10 single point on a slab in our DFT code, with a search for lower electronic states, 2 runs (104 atoms): 1,019 to 1,166 s each on 32 vCPUs (AMD EPYC).", "optB88-vdW single point on a slab in our DFT code, with a search for lower electronic states, 2 runs (104 atoms): 376 to 481 s each on 32 vCPUs (AMD EPYC).", "RPBE single point on a slab in our DFT code, with a search for lower electronic states, 2 runs (104 atoms): 320 to 382 s each on 32 vCPUs (AMD EPYC).", "rev-vdW-DF2 force constants of an adsorbate by finite differences in our DFT code, 4 runs (104 atoms): 668 to 2,480 s each on 16 vCPUs (AMD EPYC, Intel Xeon).", "rev-vdW-DF2 single point on a slab in our DFT code, with a search for lower electronic states (104 atoms): 592 s on 32 vCPUs (AMD EPYC)."]}